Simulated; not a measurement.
{"formula": "Na2IrCuH6", "space_group": "P-3m1", "property": "band gap", "method": {"name": "HSE06, without phonons or spin–orbit coupling, but for the values that name the coupling", "program": "dft", "known_error": "In our tests on nine compounds of Pd, Pt or Ir without moments, none an oxide, fluoride or chloride, HSE06 missed the measured gap by 0.3 eV on average, either way."}, "notes": ["If this gap lies between the filled and the empty d levels of Ir, excitations within that shell can absorb light far below it.", "The change that spin–orbit coupling makes to the gap is from HSE06 made self-consistent with it."], "structure": {"cell": {"a": 5.141, "c": 4.952}, "sites": [["Na", "2d", "1/3", "2/3", 0.1765], ["Ir", "1a", 0, 0, 0], ["Cu", "1b", 0, 0, 0.5], ["H", "6i", 0.15, 0.85, 0.7938]], "relaxed_in": "r²SCAN", "starting_structure": "a calculated one from the Alexandria database"}, "values": {"band_gap_eV": 2.54, "gap_type": "indirect", "valence_top_at": "A", "conduction_bottom_at": "L", "least_direct_gap_eV": 2.76, "least_direct_gap_at": "L", "band_gap_with_spin_orbit_eV": 2.43, "least_direct_gap_with_spin_orbit_eV": 2.79}, "ground_state": {"method": "r²SCAN", "program": "dft", "energy_above_hull_meV_per_atom": 38, "band_gap_eV": 1.47, "band_gap_with_spin_orbit_eV": 1.38, "magnetic_order": "none"}, "run_times": {"this_property": ["HSE06 single point, 2 runs (10 atoms): 11 s (144 k-points) and 12 s (48 k-points) on 16 vCPUs (Intel Xeon).", "HSE06+SOC single point (10 atoms, 48 k-points): 29 s on 16 vCPUs (Intel Xeon).", "Together these used 14 vCPU-minutes."]}}